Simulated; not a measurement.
{"formula": "CaMnO3", "space_group": "Pnma", "property": "surface energy and band edges", "of": {"face": "(0 1 0)", "terminations": ["O, with Mn at 0.27 Å beneath it as cut", "CaO, with O at 1.59 Å beneath it as cut"]}, "method": {"name": "r²SCAN+U (U = 1.7 eV on Mn) on a slab, with HSE06 for the band edges that are marked so", "program": "dft"}, "notes": ["Those differ slightly, which adds to the error of any difference between the runs, and can by itself fail a check.", "The cut breaks 21.6 Ca–O (2.33 to 2.58 Å) and 7.2 Mn–O (1.90 Å) bonds per nm², for the two new faces together.", "The slab's two sides differ, so its energy and stress are their means, and any pair of numbers is in the order of the terminations.", "With a U, the d or f electrons at a face may have several states, and no other was sought.", "The slab is bare and stoichiometric. A learned potential (PET-OMat) chose its cut and starting positions, from which r²SCAN+U relaxed it, with its middle held.", "The remaining notes are on the crystal's structure and ground state.", "In our tests on oxides, the gap in r²SCAN with a U missed measured ones by 0.5 eV on average, and was about as often too wide as too narrow.", "r²SCAN+U can choose the wrong magnetic order, or give one to a crystal that really has none."], "caution": "Some of these results are doubtful; see the notes after them.", "structure": {"cell": {"a": 5.281, "b": 7.433, "c": 5.248}, "sites": [["Ca", "4c", 0.0381, 0.25, 0.4929], ["Mn", "4a", 0, 0, 0], ["O", "4c", 0.4879, 0.25, 0.5697], ["O", "8d", 0.2121, 0.5361, 0.7112]], "relaxed_in": "r²SCAN+U (U = 1.7 eV on Mn)", "starting_structure": "a calculated one from the Materials Project", "slab": {"atoms": 60, "thickness_A": 22.3, "surface_cell": {"a": 5.25, "b": 5.28, "gamma": 90.0}}}, "values": {"mean_surface_energy_J_per_m2": null, "ionisation_energy_eV": null, "electron_affinity_eV": null}, "ground_state": {"method": "r²SCAN+U", "program": "dft", "energy_above_hull_meV_per_atom": 12, "magnetic_order": "antiferromagnetic"}, "notes_on_the_results": {"notes": ["The slab, or the cell that it's set against, may not have kept the crystal's state of spins and orbitals, since the slab has under a quarter of that cell's gap. So its figures are unreliable, and none is given as a value."], "on_the_method": {"known_error": "None applies, since it gives no value."}}, "run_times": {"this_property": ["The learned potential PET-OMat, first guess at the structure, which DFT may not use (20 atoms): 11 s on 4 vCPUs (AMD EPYC).", "The learned potential PET-OMat, screening and relaxations of candidate slabs, 5 runs: from 75 s (at most 96 atoms, 1 face) to 6.5 min (at most 200 atoms, 2 faces) on 16 vCPUs, summing to 15 min.", "r²SCAN+U relaxation in a fixed cell, 6 runs (spin-polarised, cell with vacuum): from 64 s (40 atoms, 12 k-points, 5 steps) to 2.9 min (60 atoms, 25 k-points, 5 steps) on 16 vCPUs (AMD EPYC), summing to 11 min.", "r²SCAN+U single point, 10 runs (spin-polarised): from 22 s (20 atoms, 180 k-points) to 1.9 min (60 atoms, 36 k-points, cell with vacuum) on 16 vCPUs, summing to 9.7 min.", "r²SCAN+U single point, 3 runs (20 atoms, spin-polarised): from 21 s to 24 s (both of those: 60 k-points) on 4 vCPUs (AMD EPYC), summing to 66 s.", "r²SCAN+U single point with band energies, 3 runs (60 atoms, spin-polarised, cell with vacuum): from 2.7 min (12 k-points, bands at 22 k-points) to 5.7 min (36 k-points, bands at 38 k-points) on 16 vCPUs (AMD EPYC), summing to 12 min.", "r²SCAN+U single point with band energies (20 atoms, 32 k-points, bands at 1 k-point, spin-polarised): 20 s on 4 vCPUs (AMD EPYC).", "HSE06 single point with band energies (20 atoms, 32 k-points, bands at 5 k-points, spin-polarised): 51 s on 16 vCPUs (AMD EPYC).", "HSE06 single point, 3 runs (40 atoms, spin-polarised, cell with vacuum): from 18 min (6 k-points) to 55 min (16 k-points) on 16 vCPUs (AMD EPYC), summing to 93 min.", "r²SCAN+U single point (60 atoms, 16 k-points, spin-polarised, cell with vacuum): 4.4 min on 16 vCPUs (AMD EPYC).", "Together these used 39 vCPU-hours.", "These runs were for 3 cuts of its faces together."]}}